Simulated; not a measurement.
{"formula": "TlAg2AlF6", "space_group": "R-3", "property": "band gap", "method": {"name": "HSE06, without phonons or spin–orbit coupling, but for the values that name the coupling", "program": "dft"}, "notes": ["The change that spin–orbit coupling makes to the gap is from HSE06 made self-consistent with it.", "In our tests on five halides of Tl or Pb, HSE06's gap with the coupling was 0.4 to 1.0 eV narrower than the measured one.", "Coordinates of k are in the reciprocal axes of the conventional cell."], "values": {"band_gap_eV": 4.22, "gap_type": "direct", "valence_top_at": "zone-boundary point k = (0, 0, 1.5)", "conduction_bottom_at": "zone-boundary point k = (0, 0, 1.5)", "least_direct_gap_eV": 4.22, "band_gap_with_spin_orbit_eV": 4.1, "least_direct_gap_with_spin_orbit_eV": 4.1}, "structure": {"cell": {"a": 6.129, "c": 13.572}, "sites": [["Tl", "3a", 0, 0, 0], ["Ag", "6c", 0, 0, 0.2551], ["Al", "3b", 0, 0, 0.5], ["F", "18f", 0.0113, 0.247, 0.423]], "relaxed_in": "r²SCAN", "starting_structure": "a calculated one from the Alexandria database"}, "ground_state": {"method": "r²SCAN", "program": "dft", "energy_above_hull_meV_per_atom": 27, "band_gap_eV": 3.21, "band_gap_with_spin_orbit_eV": 3.04, "magnetic_order": "none"}, "notes_on_the_results": {"on_the_method": {"known_error": "In our tests on ten ionic halides to which it gave 4 to 6 eV, HSE06 was 1.1 to 2.6 eV narrower than the measured band gap."}}, "run_times": {"this_property": ["HSE06 single point with band energies, 2 runs (10 atoms): 9 s (3×3×3 k-mesh, bands at 1 k-point) and 18 s (50 k-points, bands at 2 k-points) on 16 vCPUs (Intel Xeon).", "HSE06+SOC single point with band energies (10 atoms, 3×3×3 k-mesh, bands at 1 k-point): 43 s on 16 vCPUs (Intel Xeon).", "Together these used 19 vCPU-minutes."]}}